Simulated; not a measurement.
{"formula": "Ni2AuAl3", "space_group": "P4/mmm", "property": "relaxed structure and formation energy", "method": {"name": "r²SCAN", "program": "dft", "known_error": "On alloys and other crystals with few anions or none in our tests, it missed measured formation enthalpies by 0.05 eV per atom and volumes by 1.5% on average. Its competing phases and elements may have used any of our builds. Put on one zero, their energies agreed within 0.13 meV per atom in nine of ten, but about one magnetic run in fifty ended in another state."}, "notes": ["A learned potential took the relaxation's first steps, and DFT finished it. No distortion of lower symmetry was looked for, except any that an order of spins or orbitals brings, so the crystal may be unstable against one.", "The values with spin–orbit coupling rest on a further run, with no atom moved. All the others leave it out.", "The hull is built from a list of measured and predicted phases of these elements, in the same method. Most of those were relaxed by a learned potential and then loosely by DFT, which in a few left the potential's cell as it was.", "In our tests the cohesive energies of 22 transition metals missed by 0.4 eV per atom on average, and a compound carries its elements' errors in proportion.", "The states at the Fermi level are averaged over about 0.1 eV.", "A label such as Al1 counts that element's sites, in the structure's order.", "The formation energy is relative to ferromagnetic fcc Ni, fcc Au and fcc Al.", "Our list of phases has no other structure of this formula, so none was compared."], "structure": {"cell": {"a": 2.906, "c": 9.352}, "sites": [["Ni", "2g", 0, 0, 0.3476], ["Au", "1a", 0, 0, 0], ["Al", "1d", 0.5, 0.5, 0.5], ["Al", "2h", 0.5, 0.5, 0.1998]], "relaxed_in": "r²SCAN", "before_relaxation": {"source": "a calculated one from the Alexandria database", "space_group": "P4/mmm", "cell": {"a": 2.945, "c": 9.373}, "sites": [["Ni", "2g", 0, 0, 0.3471], ["Au", "1a", 0, 0, 0], ["Al", "1d", 0.5, 0.5, 0.5], ["Al", "2h", 0.5, 0.5, 0.1992]]}}, "values": {"formation_energy_eV_per_atom": -0.537, "energy_above_hull_meV_per_atom": 50, "cohesive_energy_eV_per_atom": 4.45, "band_gap_eV": 0.0, "states_at_fermi_level_per_eV_per_atom": 0.3, "unenhanced_sommerfeld_coefficient_mJ_per_K2_per_mol_of_atoms": 0.7, "density_g_per_cm3": 8.31, "volume_Å3_per_atom": 13.16, "magnetic_order": "none", "formation_energy_with_spin_orbit_eV_per_atom": -0.545, "band_gap_with_spin_orbit_eV": 0.0, "states_at_fermi_level_with_spin_orbit_per_eV_per_atom": 0.3, "dimensions_of_bonding": 3, "is_polar": false, "nearest_neighbours_Å": {"Ni–Al": 2.48, "Au–Al": 2.78}, "neighbours": {"Ni": "8 Al (4 at 2.48 and 4 at 2.50 Å) and 5 Ni (1 at 2.85 and 4 at 2.91 Å)", "Au": "8 Al at 2.78 Å and 4 Au at 2.91 Å", "Al1": "8 Ni at 2.50 Å and 6 Al (2 at 2.81 and 4 at 2.91 Å)", "Al2": "4 Ni at 2.48 Å, 4 Au at 2.78 Å and 5 Al (1 at 2.81 and 4 at 2.91 Å)"}, "shortest_distances_of_other_pairs_Å": {"Ni–Au": 3.25}, "lowest_mixture_of_other_formulas": [{"formula": "NiAl", "space_group": "Pm-3m", "share_of_atoms": 0.667, "formation_energy_eV_per_atom": -0.676, "structure_is_from": "the Materials Project"}, {"formula": "Au7Al4", "space_group": "P2_1/m", "share_of_atoms": 0.183, "formation_energy_eV_per_atom": -0.349, "structure_is_from": "our own calculations"}, {"formula": "AuAl2", "space_group": "Fm-3m", "share_of_atoms": 0.15, "formation_energy_eV_per_atom": -0.483, "structure_is_from": "the Materials Project"}], "energy_above_that_mixture_meV_per_atom": 50}, "notes_on_the_results": {"notes": ["No lower state came from starting with parallel spins."]}, "run_times": {"relaxation_and_ground_state": ["The learned potential PET-OMat, first guess at the structure, which DFT may not use (6 atoms): 16 s on 4 vCPUs (AMD EPYC).", "r²SCAN single point, 5 runs (6 atoms): from 6 s (392 k-points, light settings) to 12 s (1,152 k-points) on 4 vCPUs (AMD EPYC), summing to 45 s.", "r²SCAN relaxation (6 atoms, 486 k-points, 7 steps): 14 s on 4 vCPUs (AMD EPYC).", "r²SCAN single point with band energies (6 atoms, 588 k-points, bands at 256 k-points): 15 s on 4 vCPUs (AMD EPYC).", "r²SCAN single point with density of states (6 atoms, 294 k-points, 2,352-point k-mesh for the density of states): 13 s on 4 vCPUs (AMD EPYC).", "r²SCAN+SOC single point with density of states (6 atoms, 294 k-points, 2,352-point k-mesh for the density of states): 12 s on 16 vCPUs (AMD EPYC).", "Together these used 10 vCPU-minutes."]}}